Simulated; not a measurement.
{"formula": "Ca3Rh2Sn7", "space_group": "Cmmm", "property": "electric field gradients and quadrupole couplings", "method": {"name": "r²SCAN", "program": "dft", "known_error": "In our tests on 74 crystals, 83 quadrupole couplings of various elements lay typically 10% from the measured ones, and within 25% four times in five, though small ones can be far off."}, "notes": ["The gradients are for atoms at rest. Vzz is the tensor's principal value of largest size. A coupling is the size of eQVzz/h, for the isotope's tabulated quadrupole moment Q (Stone, IAEA, INDC(NDS)-0833, 2021). A site's number counts its element's sites in the structure's order.", "Spin–orbit coupling is left out, which can move the gradients at and beside Sn. In our tests it moved some heavy elements' by next to nothing, and Bi's in Bi₂Se₃ by over half."], "caution": "Some of these results are doubtful; see the notes after them.", "values": {"sites": {"Ca1": {"Vzz_1e21_V_per_m2": -0.46, "asymmetry": 0.62, "Vzz_axis": "along b (towards a neighbouring Rh)", "isotope": "43Ca", "quadrupole_coupling_size_MHz": 0.455, "highest_NQR_line_MHz": 0.093}, "Ca2": {"Vzz_1e21_V_per_m2": 0.42, "asymmetry": 0.49, "Vzz_axis": "along b", "isotope": "43Ca", "quadrupole_coupling_size_MHz": 0.415, "highest_NQR_line_MHz": 0.087}, "Rh": {"Vzz_1e21_V_per_m2": -2.43, "asymmetry": 0.44}, "Sn1": {"Vzz_1e21_V_per_m2": 6.74, "asymmetry": 0.07}, "Sn2": {"Vzz_1e21_V_per_m2": -10.6, "asymmetry": 0.97}, "Sn3": {"Vzz_1e21_V_per_m2": 24.2, "asymmetry": 0.3}, "Sn4": {"Vzz_1e21_V_per_m2": 21.5, "asymmetry": 0.38}}}, "structure": {"cell": {"a": 4.618, "b": 27.954, "c": 4.67}, "sites": [["Ca", "2a", 0, 0, 0], ["Ca", "4j", 0, 0.3191, 0.5], ["Rh", "4i", 0, 0.128, 0], ["Sn", "2c", 0.5, 0, 0.5], ["Sn", "4i", 0, 0.2195, 0], ["Sn", "4i", 0, 0.4148, 0], ["Sn", "4j", 0, 0.0854, 0.5]], "relaxed_in": "r²SCAN", "starting_structure": "a calculated one from the Alexandria database"}, "ground_state": {"method": "r²SCAN", "program": "dft", "energy_above_hull_meV_per_atom": 64, "magnetic_order": "none"}, "notes_on_the_results": {"notes": ["At Ca1, a coarser mesh of k-points changes the gradient by 13%.", "At Rh, Sn1, Sn2, Sn3 and Sn4, a coarser mesh of k-points may change the gradient by up to a quarter, or by 0.04 × 10²¹ V/m² where it is small.", "Where the asymmetry is near 1, Vzz's sign and axis say little.", "The remaining notes are on the crystal's structure and ground state.", "The crystal's relaxation began in space group P2/m with 12 atoms in the primitive cell, and ended within 0.03 Å of the higher symmetry of space group Cmmm."]}, "run_times": {"this_property": ["r²SCAN single point with electric field gradients, 2 runs (12 atoms): 11 s (324 k-points) and 42 s (672 k-points) on 16 vCPUs."]}}